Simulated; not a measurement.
{"formula": "Na2MnSe3", "space_group": "C2/m", "property": "magnetic ordering temperature, exchange couplings and magnons", "method": {"name": "r²SCAN fit to collinear orders' energies, with a classical Monte Carlo", "program": "The DFT code and UppASD 6.0.2", "known_error": "On insulators in our tests, it came within a quarter of the measured ordering temperature for 8 of 17, and was mostly too high."}, "notes": ["The couplings are from the energies of collinear orders, with the relaxed crystal held. 16 runs were made, in cells of up to 24 atoms. The k-meshes have 40 to 80 points.", "The Curie–Weiss temperature is much rougher than an ordering temperature, and can have the wrong sign where couplings compete.", "A coupling's neighbours are the number of such pairs that an atom of its first site has, on average.", "With the same couplings, quantum spins S would have mean-field and Curie–Weiss temperatures (S + 1)/S times as large as these classical ones.", "For Cr, Mn, Fe and Ni, r²SCAN's couplings are about 1.2 to 2.2 times too strong (judging by Alaei et al., arXiv:2504.15764). Classical spins order too low, which partly hides that in the temperature.", "The remaining notes are on the crystal's structure and ground state.", "r²SCAN can choose the wrong magnetic order, or give one to a crystal that really has none."], "caution": "Some of these results are doubtful; see the notes after them.", "structure": {"cell": {"a": 6.692, "b": 11.614, "c": 7.17, "beta": 108.77}, "sites": [["Na", "2a", 0, 0, 0], ["Na", "2d", 0, 0.5, 0.5], ["Na", "4g", 0, 0.3466, 0], ["Mn", "4h", 0, 0.1677, 0.5], ["Se", "4i", 0.1944, 0, 0.7067], ["Se", "8j", 0.24, 0.1896, 0.2938]], "relaxed_in": "r²SCAN", "starting_structure": "a calculated one from the Alexandria database"}, "values": {"neel_temperature_K": 65, "mean_field_temperature_K": 106, "curie_weiss_temperature_K": 57, "model_keeps_the_order": true, "magnon_bandwidth_meV": 25, "fastest_magnon_speed_km_per_s": 6.3, "mean_spins_with_what_they_induce_μB": {"Mn": 3.0}, "chief_couplings": [{"pair": "Mn–Mn", "distance_Å": 3.85, "neighbours": 2, "spins": "opposed", "J_meV": -0.82}, {"pair": "Mn–Mn", "distance_Å": 3.9, "neighbours": 1, "spins": "opposed", "J_meV": -3.43}, {"pair": "Mn–Mn", "distance_Å": 6.7, "neighbours": 2, "spins": "parallel", "J_meV": 3.53}, {"pair": "Mn–Mn", "distance_Å": 6.7, "neighbours": 4, "spins": "parallel", "J_meV": 3.49}, {"pair": "Mn–Mn", "distance_Å": 7.72, "neighbours": 1, "spins": "opposed", "J_meV": -1.25}]}, "ground_state": {"method": "r²SCAN", "program": "dft", "energy_above_hull_meV_per_atom": 13, "magnetic_order": "antiferromagnetic"}, "notes_on_the_results": {"notes": ["They are fitted to E = −Σ J e·e over pairs of unit vectors, so a positive J favours parallel spins. There are 7 couplings, out to 7.7 Å, which take in those of longer bonds. Of the couplings, 2 are too small to tell from none, and taken as none. The fit misses the energies by 0.81 meV per spin, where those energies span 20 meV per spin. So large a misfit could hide weak couplings that matter, so the results are rough.", "All of one atom's couplings add up to: Mn +27.3 meV. In such a sum each counts as positive where it favours this order. In the model, parallel spins lie 6.3 meV per spin above this order, with the structure held.", "In the model this order is stable against every small turn, so no spiral, canting or other order lies lower.", "In one direction its order has next to no stiffness, since its layers or chains are hardly coupled or since couplings cancel, and a lone layer or chain of such spins never quite orders. So the Monte Carlo's figure is only an estimate: the temperature at which the order spreads across the finite sample that was simulated, or across one of its layers. Whether and where the real crystal orders would depend on its anisotropy and on quantum fluctuations, which are left out.", "The magnons are from linear spin-wave theory without anisotropy. The long waves' speed in the slowest direction couldn't be settled.", "The remaining notes are on the crystal's structure and ground state.", "Without a U, the gap in r²SCAN of a compound with moments on an open d shell can be several times too narrow."]}, "run_times": {"this_property": ["r²SCAN single point, 2 runs (12 atoms, 80 k-points, spin-polarised): 33 to 53 s each on 4 vCPUs (Intel Xeon).", "r²SCAN single point, 14 runs (24 atoms, spin-polarised): from 14 s (40 k-points) to 44 s (48 k-points) on 16 vCPUs (Intel Xeon), summing to 6.3 min.", "UppASD, classical Heisenberg Monte Carlo temperature scan with the model's ground state and spin waves (2 spins and 10 couplings per cell, supercells of some thousands of spins): 23 s on 16 vCPUs (Intel Xeon).", "Together these used 1.9 vCPU-hours."]}}